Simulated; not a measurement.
{"molecule": "P(NH2)", "what": "The cross section and rate for the ionisation of amidophosphorus by electrons, with its polarisability, in the gas", "formula": "H2NP", "ligands": {"NH2": "amido"}, "about": "Each species is calculated as one molecule in vacuum, in its lowest form found. Molecules are chosen to fill series, and some have never been made.", "series": ["The ions of M(NH2), in the gas", "The ions of PX, in the gas", "The ions of PHₙ(NH2), in the gas", "The ions of P(NH2)ₙ, in the gas"], "method": {"structure": "The lowest form found of the neutral, a triplet, from starts that the learned potential OrbMol-v2 proposed. It was relaxed in ωB97X-D3(BJ), in PySCF.", "cross_section": "The binary-encounter-Bethe (BEB) model of Kim and Rudd (Phys. Rev. A 50, 3954), a formula with no fitted constant, on the binding and kinetic energies of Hartree–Fock orbitals from PySCF 2.15.1. Those are in def2-TZVP. The level with the largest share (97%) of the orbital that ωB97X-D3(BJ)'s ion lacks is moved to ωB97M-V's vertical ionisation energy, as is any that lies above that, and the others keep Hartree–Fock's energies, which are often too deep. The rates depend strongly on those levels, so they're rougher than the peak. It's the total over all the ions that a collision gives, but leaves out excitation followed by autoionisation. Orbitals of like energies are listed together. Atoms beyond Ne have that basis uncontracted, and SBKJC core potentials, after Huo and Kim (Chem. Phys. Lett. 319, 576). Ionisation from those cores is left out.", "on_G₀W₀'s_levels": "The same sum, on ωB97X-D3(BJ)'s orbitals in that basis, with their binding energies from PySCF's G₀W₀ (density-fitted, by analytic continuation), and with no level moved. Each estimates a band of the photoelectron spectrum, without spin–orbit coupling, though beyond about 20 eV a real band often breaks up into satellites. Levels that DFT puts deeper than 40 eV only keep DFT's energies, and are marked so. A level's make-up is Löwdin's, in the free atoms' orbitals. Each spin has levels of its own, which only roughly stand for the ion's multiplets.", "dipole_and_polarisability": "ωB97M-V without its VV10 term, in PySCF, with all electrons in x2c-TZVPPall and diffuse functions. The polarisability is the electronic part alone, from the dipole in small static fields."}, "checks_against_measurements": ["On 13 measured peak cross sections of main-group molecules (etchants, CO2 and halides of Si, Ga, Ge and Sn), BEB on Hartree–Fock's levels is off by a mean of 1.54 Å² (20.6%), and it misses the limits that were set beforehand (20% in values, 50% in their differences, and 85% of those with the right sign). Its mean signed error is -9.8%, and its largest is 3.71 Å². Its differences between related molecules are 38% off, and 10 of the 11 that are clearly not zero have the right sign. On those 13, BEB on G₀W₀'s levels is off by 22.7%, and misses the limits too. On 7 more (alcohols, oxides of nitrogen and C2H2), which are too few to judge, the two are off by 12.5% and 20.6%, or 16.1% and 19.5% with a rough value for SiMe4.", "The rates, and the cross sections away from the peak, aren't checked.", "On 240 measured photoelectron bands up to 20 eV, of 50 small closed-shell molecules with no metal (matched in order), G₀W₀ is off by a mean of 0.24 eV (1.6%) and at most 1.0 eV, which passes the limit of 3% that was set beforehand. On 58 measured first bands of closed shells, many with heavy atoms, G₀W₀ is off by a mean of 0.15 eV (1.3%) and at most 0.5 eV, which passes the limit of 3% that was set beforehand. Radicals' aren't checked.", "On 16 measured polarisabilities (of hydrides, halides, three metallocenes and OsO4), ωB97M-V is off by a mean of 0.31 Å³ (3.6%), which passes the limit of 6% that was set beforehand, as do its trends. It had no case like this one, so this counts as unchecked."], "doubts": ["Some of these results are doubtful; see the notes after them."], "vertical_ionisation_energy_eV": {"ωB97M-V": 7.63, "PBE0-D3(BJ)": 7.83, "r²SCAN-D4": 7.83, "B2GP-PLYP-D3(BJ)": 7.7, "CCSD(T)": 7.7}, "Hartree–Fock_orbitals_[binding_eV,kinetic_eV,electrons]": [[8.4, 25.1, 1, "moved to the ionisation energy"], [9.7, 17.1, 1], [11.5, 33.6, 1], [12.4, 23.3, 1], [13.5, 33.5, 1], [14.6, 30.9, 1], [18.3, 35.1, 1], [18.8, 34.5, 1], [19.4, 27.7, 1], [22.1, 21.0, 1], [31.4, 47.4, 1], [32.1, 46.7, 1], [423.5, 601.8, 2]], "BEB_cross_section_Å²": {"8 eV": 0.0523, "10 eV": 0.376, "12 eV": 0.861, "15 eV": 1.75, "20 eV": 3.09, "30 eV": 4.92, "50 eV": 6.21, "70 eV": 6.34, "100 eV": 5.99, "200 eV": 4.57, "500 eV": 2.6, "1000 eV": 1.56}, "its_peak": {"eV": 64, "Å²": 6.35}, "BEB_rate_coefficient_for_Maxwellian_electrons_m³_per_s": {"kT = 2 eV": {"value": 4.7e-16, "with_the_methods'_highest_and_lowest_ionisation_energies": [4.3e-16, 4.7e-16]}, "kT = 3 eV": {"value": 2.6e-15, "with_the_methods'_highest_and_lowest_ionisation_energies": [2.5e-15, 2.6e-15]}, "kT = 5 eV": {"value": 1.3e-14, "with_the_methods'_highest_and_lowest_ionisation_energies": [1.2e-14, 1.3e-14]}, "kT = 10 eV": {"value": 5.4e-14, "with_the_methods'_highest_and_lowest_ionisation_energies": [5.3e-14, 5.4e-14]}}, "on_G₀W₀'s_levels": {"G₀W₀_levels_[binding_eV,kinetic_eV,electrons,make-up]": [[7.8, 25.7, 1, "74% P 3p, 24% N 2p"], [9.2, 17.1, 1, "95% P 3p"], [11.1, 35.0, 1, "78% N 2p"], [12.3, 25.2, 1, "40% P 3s, 30% P 3p"], [12.3, 34.0, 1, "70% N 2p, 26% P 3p"], [13.7, 30.0, 1, "33% N 2p, 29% P 3p"], [17.6, 35.6, 2, "66% N 2p, 30% H 1s"], [18.4, 26.0, 1, "51% N 2p, 38% P 3s"], [19.4, 22.2, 1, "53% P 3s, 38% N 2p"], [27.8, 47.7, 2, "60% N 2s, 24% H 1s"], [392.4, 601.4, 2, "100% N 1s", "DFT's"]], "BEB_cross_section_Å²": {"8 eV": 0.0256, "10 eV": 0.396, "12 eV": 0.923, "15 eV": 1.92, "20 eV": 3.38, "30 eV": 5.35, "50 eV": 6.69, "70 eV": 6.8, "100 eV": 6.41, "200 eV": 4.87, "500 eV": 2.76, "1000 eV": 1.65}, "its_peak": {"eV": 63, "Å²": 6.83}, "BEB_rate_coefficient_for_Maxwellian_electrons_m³_per_s": {"kT = 2 eV": 4.8e-16, "kT = 3 eV": 2.8e-15, "kT = 5 eV": 1.4e-14, "kT = 10 eV": 5.8e-14}, "agreement": "Its first level, at 7.81 eV, is 2% above ωB97M-V's vertical ionisation energy. Its peak is 7% above that on Hartree–Fock's levels, and its rate at kT = 3 eV is 7% above theirs."}, "in_ωB97M-V": {"dipole_moment_D": 1.98, "mean_polarisability_Å³": 5.71}, "atoms_in_ωB97X-D3(BJ)_Å": "P 0.000 0.000 0.000; N 0.074 1.158 1.230; H -0.775 1.533 1.624; H 0.847 1.805 1.271", "notes_on_the_results": {"doubts": ["The methods disagree on the spin of P(NH2): the singlet is lower in ωB97M-V, by up to 0.10 eV. The relaxed P(NH2) is taken as the triplet in every method."]}, "run_times": ["ωB97X-D3(BJ) relaxations of a neutral species, with its vibrations, and its single points in four functionals and with spin–orbit coupling, and its ions at that structure, its Hartree–Fock orbitals and its dipole in small fields, in PySCF (4 atoms): 121 s on 4 vCPUs (AMD EPYC).", "ωB97X-D3(BJ) single points of a neutral and its cation, with the neutral's Hartree–Fock orbitals and G0W0 levels, in PySCF (4 atoms): 12 s on 4 vCPUs (AMD EPYC)."]}